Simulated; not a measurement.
{"material": "amorphous SiO₂/largely crystalline HfO₂ with an oxide layer of 75% Pm and 25% Mg", "family": "dipole layers between amorphous silica and largely crystalline hafnia", "design": {"dopant": "Pm", "codopant": "Mg", "share": 25}, "added_cations_1e14_per_cm2": {"Mg": 1.81, "Pm": 5.44}, "method": "Learned potentials made this structure. NEP89 quenched the two films, and PET-MAD relaxed them, and then, with every mass set to 25 u, melted the middle of the stack at 5000 K, held it at 3200 K for 4.5 ps, cooled it to 1400 K in 9 ps and then to 100 K, and relaxed it. r²SCAN in our DFT code at 500 eV (PAW, Γ point, dipole correction) then relaxed it for up to 12 steps, towards 0.12 eV/Å. Atoms tagged 0 stayed where the potentials put them, and those tagged 2 moved as one body. The undoped stacks' and crystalline oxides' values were calculated beforehand in our DFT code, with the same PAW files. A threshold shift is the vacuum step of a blank, which is the same stack with a layer of HfO₂, less this stack's. The learned potential is poor for open 4f shells, so it melted La in place of Pm, and only the DFT relaxation tells the two apart. There Pm is trivalent, with its 4f electrons held in the core, so their levels are left out of the gap.", "check_against_measurements": "This method missed its check: for six elements, differences between mean shifts were 0.32 V off, where 0.25 was allowed and predicting no change gives 0.44. That supports a large change's direction, and not its size. The other quantities are unchecked. No measured shift was compared for Pm.", "limits": "There is no silicon channel, gate metal or fixed charge, and the layer was put at the interface by hand. The potentials have no explicit long-range electrostatics. PET-MAD's energies favour large dipoles more than r²SCAN's do, so it probably exaggerates differences between layers. The slab's free faces can set its gap. The melt's height is fixed by an assumed volume for each oxide, which the added thickness mostly repeats.", "note": "This is one small glass. Its step scatters from glass to glass by 0.6 to 1.2 V, depending on the layer, so only the mean of many is a prediction. A state's shares are as our DFT code divides it among the atoms, and another division would give other shares.", "caution": "Some of these results are doubtful; see the notes after them.", "zero_of_the_shifts": "The blank only adds HfO₂ to HfO₂, which should shift nothing, yet its vacuum step lies 0.26 ± 0.05 V from that of the stack with no layer, for an unknown cause. So the zero of these shifts is unsure by about that much, and those from the blank were mostly more negative than the measured ones.", "threshold_shift_of_all_cells_V": {"mean": -0.619, "standard_error": 0.078, "cells": 128, "mean_from_the_stack_with_no_layer": -0.355}, "r2SCAN": {"vacuum_step_hafnia_less_silica_eV": -0.671, "slab_gap_eV": 3.942, "highest_filled_state_shares": {"O": 0.94, "Si": 0.0, "Hf": 0.03, "Pm": 0.03, "Mg": 0.0}, "lowest_empty_state_shares": {"O": 0.55, "Si": 0.05, "Hf": 0.03, "Pm": 0.37, "Mg": 0.01}, "threshold_shift_V": -0.989, "largest_force_left_eV_per_angstrom": 0.111, "dopants": {"Mg": {"effective_coordination_number": 4.31, "oxygen_bond_angstrom": 2.039, "share_of_its_oxygens_on_Si": 0.33, "share_of_its_oxygens_on_Hf": 0.56}, "Pm": {"effective_coordination_number": 4.44, "oxygen_bond_angstrom": 2.319, "share_of_its_oxygens_on_Si": 0.71, "share_of_its_oxygens_on_Hf": 0.25}}, "Si_O_Si_bridges": 42, "oxygens_on_one_Si": 13, "O_O_bonds": 0}, "structure_from_the_learned_potentials": {"cell_angstrom": [10.5, 10.5, 29.0], "elements": "O O O O O O Si O O O O Si O Si O O O O O O Si Si O O O Si O O Si Si O O Si O O O Si Si O O O Si O Si O Si O O O O O Si Si Si O O Si Si O Si O Si O Si O O O Si O O O Si O Hf Hf O O Hf O Hf Hf O O Hf O O Hf O O O O O Hf Hf Hf O O O O O O Hf O Hf O O O Hf O Hf O Hf Hf Hf O O Hf O O O O O O Hf O O O O O O O O Hf O O O Hf Hf O O Hf Hf O O Pm O O O Pm Mg O O Pm Pm O O Mg O O O Pm O Pm", "tags": "0111001010010010101010111001010000101100101101000110011100100100110111011222112211222222211111112221222212221112211111212111122211211221212221111111111111111111111", "positions_angstrom": [[5.513, 0.102, 5.497], [9.742, 0.942, 10.004], [10.376, 6.106, 12.225], [7.022, 4.322, 10.947], [1.048, 9.253, 6.261], [4.401, 6.578, 8.386], [4.332, 3.577, 9.647], [0.268, 1.223, 5.456], [6.521, 0.016, 10.024], [9.171, 1.807, 7.442], [7.974, 6.078, 5.328], [3.53, 10.17, 12.409], [6.774, 4.021, 6.306], [9.333, 6.546, 8.07], [1.113, 4.552, 10.883], [2.059, 8.61, 8.574], [2.783, 8.051, 16.733], [5.366, 3.629, 8.388], [9.542, 6.678, 9.681], [2.837, 3.448, 8.948], [5.164, 7.63, 9.26], [8.251, 4.642, 6.107], [4.457, 5.019, 10.495], [6.302, 6.916, 10.195], [4.02, 2.521, 18.082], [6.03, 10.327, 8.511], [4.247, 4.987, 6.343], [9.35, 8.47, 11.563], [10.263, 1.562, 8.595], [2.472, 8.666, 10.133], [8.074, 7.434, 7.515], [4.642, 2.486, 6.089], [9.298, 1.867, 5.822], [9.106, 3.44, 5.385], [10.364, 0.322, 12.438], [2.879, 0.58, 5.996], [8.093, 3.79, 14.42], [0.072, 4.346, 12.367], [4.71, 0.629, 7.971], [7.489, 8.835, 5.401], [5.117, 0.066, 12.297], [4.408, 0.924, 6.381], [1.357, 7.689, 10.866], [0.037, 1.5, 11.357], [7.22, 0.104, 7.458], [5.967, 6.133, 14.154], [5.75, 8.758, 8.274], [9.016, 5.047, 7.496], [2.831, 7.26, 6.44], [1.528, 1.97, 10.882], [2.617, 10.007, 11.014], [1.318, 0.357, 6.377], [1.547, 7.996, 7.167], [1.5, 3.327, 9.905], [9.834, 2.889, 11.843], [1.395, 4.123, 13.307], [7.268, 7.373, 6.082], [4.265, 6.544, 6.764], [0.051, 8.549, 13.89], [5.257, 3.793, 6.775], [1.049, 0.831, 7.914], [5.952, 5.457, 11.009], [5.643, 7.14, 6.121], [7.098, 10.354, 5.846], [4.693, 2.484, 10.743], [4.024, 8.11, 10.332], [0.276, 7.023, 7.45], [9.645, 9.433, 12.937], [5.691, 6.115, 12.49], [0.264, 3.077, 8.905], [8.124, 0.929, 5.184], [10.262, 7.208, 11.03], [5.651, 2.239, 20.01], [0.437, 1.965, 23.385], [0.438, 7.22, 23.383], [5.69, 3.118, 23.807], [0.452, 9.562, 18.286], [5.687, 3.617, 18.489], [9.191, 8.369, 23.808], [9.188, 9.805, 22.279], [0.319, 0.777, 19.547], [9.159, 2.031, 19.668], [2.182, 8.367, 23.81], [7.437, 7.221, 23.388], [7.437, 0.716, 21.799], [3.937, 0.715, 21.797], [2.188, 4.554, 22.287], [5.688, 8.369, 23.816], [9.188, 5.927, 23.757], [5.704, 5.011, 20.102], [7.508, 10.149, 18.126], [4.271, 7.869, 19.177], [5.683, 9.091, 18.283], [2.364, 8.748, 18.562], [7.391, 1.014, 19.664], [2.261, 4.678, 20.182], [7.441, 3.442, 21.992], [3.937, 5.967, 21.801], [0.44, 5.958, 21.804], [8.895, 8.195, 16.414], [0.439, 3.432, 21.994], [3.937, 7.218, 23.388], [5.684, 0.678, 23.753], [2.186, 9.802, 22.278], [2.88, 0.684, 13.462], [0.437, 8.682, 21.985], [2.19, 5.925, 23.758], [5.689, 4.558, 22.282], [1.722, 6.496, 14.838], [3.882, 1.098, 19.665], [9.128, 9.992, 20.132], [5.687, 9.806, 22.284], [9.191, 4.556, 22.286], [7.66, 5.981, 19.656], [7.084, 7.694, 18.796], [9.175, 4.686, 20.215], [1.989, 2.764, 17.48], [5.674, 10.177, 20.062], [2.185, 3.114, 23.815], [7.079, 5.094, 14.685], [3.938, 3.44, 21.997], [5.674, 9.304, 16.278], [0.3, 4.406, 17.99], [3.787, 5.993, 19.642], [2.472, 4.122, 16.127], [9.186, 0.675, 23.752], [3.938, 8.689, 21.999], [0.437, 0.708, 21.8], [7.504, 4.76, 18.124], [7.172, 2.277, 17.99], [7.436, 5.968, 21.804], [0.131, 1.803, 17.67], [9.015, 8.742, 18.341], [9.188, 3.117, 23.812], [5.686, 5.927, 23.756], [4.331, 5.233, 17.903], [7.438, 1.972, 23.381], [0.459, 5.538, 19.63], [7.437, 8.689, 21.997], [2.186, 0.673, 23.75], [3.936, 1.968, 23.383], [9.065, 3.187, 17.827], [2.238, 10.042, 20.186], [9.516, 6.995, 19.221], [2.666, 6.474, 12.938], [2.011, 1.945, 19.473], [3.84, 10.246, 18.1], [8.754, 3.438, 15.862], [10.063, 6.596, 15.04], [7.407, 8.99, 15.384], [4.468, 5.875, 14.694], [9.348, 4.513, 13.609], [3.496, 9.826, 15.533], [6.452, 8.764, 12.102], [1.886, 6.935, 19.202], [7.257, 2.679, 13.633], [3.188, 5.992, 16.26], [2.466, 1.463, 16.032], [8.136, 9.73, 13.5], [3.603, 8.679, 13.134], [2.986, 2.87, 14.308], [6.61, 7.613, 14.235], [6.781, 2.032, 11.479]]}, "structure_after_r2SCAN": {"cell_angstrom": [10.5, 10.5, 29.0], "elements": "O O O O O O Si O O O O Si O Si O O O O O O Si Si O O O Si O O Si Si O O Si O O O Si Si O O O Si O Si O Si O O O O O Si Si Si O O Si Si O Si O Si O Si O O O Si O O O Si O Hf Hf O O Hf O Hf Hf O O Hf O O Hf O O O O O Hf Hf Hf O O O O O O Hf O Hf O O O Hf O Hf O Hf Hf Hf O O Hf O O O O O O Hf O O O O O O O O Hf O O O Hf Hf O O Hf Hf O O Pm O O O Pm Mg O O Pm Pm O O Mg O O O Pm O Pm", "tags": "0111001010010010101010111001010000101100101101000110011100100100110111011222112211222222211111112221222212221112211111212111122211211221212221111111111111111111111", "positions_angstrom": [[5.513, 0.102, 5.497], [9.733, 0.969, 10.004], [10.337, 6.202, 12.195], [6.968, 4.273, 10.939], [1.048, 9.253, 6.261], [4.401, 6.578, 8.386], [4.322, 3.569, 9.642], [0.268, 1.223, 5.456], [6.536, 0.03, 10.014], [9.171, 1.807, 7.442], [7.974, 6.078, 5.328], [3.544, 10.203, 12.382], [6.774, 4.021, 6.306], [9.333, 6.546, 8.07], [1.03, 4.629, 10.803], [2.059, 8.61, 8.574], [2.711, 8.176, 16.521], [5.366, 3.629, 8.388], [9.549, 6.684, 9.668], [2.837, 3.448, 8.948], [5.171, 7.628, 9.251], [8.251, 4.642, 6.107], [4.438, 5.012, 10.466], [6.322, 6.901, 10.154], [3.864, 2.569, 17.949], [6.03, 10.327, 8.511], [4.247, 4.987, 6.343], [9.351, 8.571, 11.417], [10.263, 1.562, 8.595], [2.496, 8.694, 10.128], [8.074, 7.434, 7.515], [4.642, 2.486, 6.089], [9.298, 1.867, 5.822], [9.106, 3.44, 5.385], [10.314, 0.409, 12.436], [2.879, 0.58, 5.996], [8.003, 3.811, 14.304], [0.01, 4.431, 12.301], [4.71, 0.629, 7.971], [7.489, 8.835, 5.401], [5.148, -0.003, 12.25], [4.408, 0.924, 6.381], [1.38, 7.726, 10.877], [0.001, 1.577, 11.349], [7.22, 0.104, 7.458], [5.845, 6.162, 14.054], [5.75, 8.758, 8.274], [9.016, 5.047, 7.496], [2.831, 7.26, 6.44], [1.498, 2.04, 10.89], [2.637, 10.055, 10.977], [1.318, 0.357, 6.377], [1.547, 7.996, 7.167], [1.478, 3.378, 9.884], [9.794, 2.964, 11.812], [1.348, 4.242, 13.218], [7.268, 7.373, 6.082], [4.265, 6.544, 6.764], [-0.078, 8.601, 13.778], [5.257, 3.793, 6.775], [1.049, 0.831, 7.914], [5.932, 5.444, 10.969], [5.643, 7.14, 6.121], [7.098, 10.354, 5.846], [4.643, 2.46, 10.731], [4.046, 8.128, 10.331], [0.276, 7.023, 7.45], [9.558, 9.508, 12.816], [5.653, 6.187, 12.397], [0.264, 3.08, 8.873], [8.124, 0.929, 5.184], [10.268, 7.284, 10.983], [5.513, 2.264, 19.85], [0.292, 1.997, 23.199], [0.292, 7.252, 23.198], [5.545, 3.15, 23.621], [0.297, 9.565, 18.109], [5.547, 3.642, 18.335], [9.046, 8.402, 23.622], [9.043, 9.837, 22.094], [0.172, 0.779, 19.369], [9.007, 2.04, 19.521], [2.037, 8.399, 23.624], [7.292, 7.253, 23.202], [7.292, 0.748, 21.613], [3.791, 0.748, 21.611], [2.042, 4.586, 22.101], [5.543, 8.401, 23.63], [9.043, 5.959, 23.571], [5.559, 5.039, 19.932], [7.364, 10.17, 17.936], [4.106, 7.918, 19.017], [5.533, 9.116, 18.103], [2.222, 8.776, 18.352], [7.243, 1.031, 19.485], [2.119, 4.727, 19.998], [7.296, 3.474, 21.806], [3.792, 5.999, 21.616], [0.295, 5.99, 21.618], [8.752, 8.209, 16.238], [0.294, 3.465, 21.808], [3.792, 7.25, 23.202], [5.539, 0.71, 23.568], [2.041, 9.835, 22.092], [2.968, 0.787, 13.407], [0.292, 8.714, 21.799], [2.045, 5.957, 23.572], [5.544, 4.59, 22.096], [1.494, 6.529, 14.85], [3.735, 1.128, 19.495], [8.975, 10.003, 19.95], [5.542, 9.838, 22.098], [9.046, 4.588, 22.1], [7.514, 6.014, 19.476], [6.926, 7.713, 18.598], [9.03, 4.706, 20.017], [1.82, 2.823, 17.376], [5.526, 10.198, 19.871], [2.04, 3.147, 23.629], [6.875, 5.03, 14.562], [3.793, 3.473, 21.812], [5.532, 9.397, 16.098], [0.184, 4.397, 17.855], [3.649, 6.034, 19.459], [2.385, 4.174, 16.046], [9.041, 0.707, 23.566], [3.793, 8.721, 21.813], [0.292, 0.74, 21.614], [7.355, 4.788, 17.958], [7.03, 2.3, 17.827], [7.291, 6.0, 21.618], [-0.027, 1.813, 17.528], [8.864, 8.76, 18.164], [9.043, 3.149, 23.626], [5.54, 5.959, 23.57], [4.226, 5.291, 17.738], [7.293, 2.004, 23.195], [0.32, 5.581, 19.453], [7.291, 8.721, 21.811], [2.041, 0.705, 23.564], [3.791, 2.0, 23.197], [8.926, 3.217, 17.718], [2.093, 10.056, 19.991], [9.361, 7.02, 19.045], [2.497, 6.6, 13.012], [1.855, 1.97, 19.335], [3.7, 10.305, 17.908], [8.653, 3.469, 15.744], [9.853, 6.706, 14.835], [7.276, 9.082, 15.249], [4.306, 5.948, 14.528], [9.24, 4.625, 13.526], [3.416, 9.992, 15.463], [6.411, 8.701, 12.039], [1.747, 6.921, 18.871], [7.258, 2.641, 13.513], [3.016, 6.066, 16.162], [2.276, 1.52, 15.916], [8.019, 9.761, 13.303], [3.485, 8.733, 13.146], [2.787, 2.939, 14.26], [6.559, 7.614, 14.152], [6.671, 1.991, 11.446]]}, "notes_on_the_results": {"known_limit": "Where our DFT code holds a lanthanide's 4f shell in the core, it uses pslibrary's PAW files with an added f projector. That projector was set by agreement with VASP, so a repeat in VASP isn't wholly independent. "}, "run_times": ["melt and quench of 2 cells with the learned potential PET-MAD, 64 runs (163 atoms): 2,687 to 6,973 s each on 4 vCPUs (AMD EPYC, Intel Xeon).", "r²SCAN relaxation in our DFT code, 128 runs (163 atoms): 160 to 1,145 s each on 16 vCPUs (AMD EPYC, Intel Xeon).", "HSE06 single point in our DFT code, 4 runs (163 atoms): 549 to 961 s each on 16 vCPUs (AMD EPYC, Intel Xeon)."]}